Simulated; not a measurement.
{"formula": "Cs2CeAg2S4", "space_group": "C2/m", "property": "spin–orbit splittings at the band edges", "method": {"name": "r²SCAN with spin–orbit coupling", "program": "dft", "known_error": "In our tests on 11 semiconductors with no atom heavier than tellurium, r²SCAN's split-off energies were typically 5% under the measured ones (in Carrier and Wei, arXiv:cond-mat/0403409), while its gaps are usually too narrow, and its spin splittings have had only one test against measurement (Sakano et al., arXiv:1205.3005)."}, "notes": ["The bands, and so the gap, were made self-consistent with spin–orbit coupling, with no atom moved.", "The crystal has an inversion, which with time reversal keeps every level twofold, so no band's spins are split.", "Coordinates of k are in the reciprocal axes of the conventional cell.", "The remaining notes are on the crystal's structure and ground state.", "r²SCAN leaves the 4f electron of trivalent Ce at the Fermi level, which can make an insulator a metal. A partly filled 4f shell has several states in r²SCAN, and a calculation can end in one that is up to 0.1 eV per atom above the lowest.", "r²SCAN+rVV10 puts Cu's and Ag's filled d levels too high, so such a compound's gap is typically 0.6 to 1.1 eV too narrow, and can close."], "caution": "The crystal's structure or ground state is in some doubt; see the notes after the results.", "values": {"r²SCAN_gap_without_the_coupling_eV": 0.59, "r²SCAN_gap_with_the_coupling_eV": 0.44, "valence_top_at": "zone-boundary point k = (0, 0, 0.5)", "conduction_bottom_at": "near k = (0, 0.5, 0)", "valence_spin_splitting_meV": 0, "valence_spin_splitting_coefficient_α_eV_Å": 0, "conduction_spin_splitting_meV": 0, "conduction_spin_splitting_coefficient_α_eV_Å": 0}, "structure": {"cell": {"a": 15.121, "b": 4.175, "c": 8.112, "beta": 108.63}, "sites": [["Cs", "4i", 0.1372, 0, 0.5651], ["Ag", "4i", 0.3208, 0, 0.0193], ["Ce", "2a", 0, 0, 0], ["S", "4i", 0.1886, 0, 0.1724], ["S", "4i", 0.4871, 0, 0.2202]], "relaxed_in": "r²SCAN+rVV10", "starting_structure": "a calculated one from the Alexandria database"}, "ground_state": {"method": "r²SCAN+rVV10", "program": "dft", "energy_above_hull_meV_per_atom": 0, "magnetic_order": "none"}, "notes_on_the_results": {"notes": ["Without the coupling, neither edge is a threefold level that lies clear of the other bands, so no split-off energy is given.", "The remaining notes are on the crystal's structure and ground state.", "Its Ce comes out tetravalent, with no moment, which is doubtful in a compound without N, O, F or Cl: in our tests Ce was trivalent in all 30 such compounds that had a gap and a measured structure, though most of their formulas ask for that. So the real crystal, if it exists, may have moments on Ce, and then a narrower gap or none, whatever the method's usual error."]}, "run_times": {"this_property": ["r²SCAN single point, 2 runs (9 atoms): 13 s (36 k-points) and 20 s (160 k-points) on 4 vCPUs (Intel Xeon).", "r²SCAN single point with band energies (9 atoms, 108 k-points, bands at 179 k-points): 14 s on 16 vCPUs (Intel Xeon).", "r²SCAN single point with band energies (9 atoms, 108 k-points, bands at 33 k-points): 40 s on 4 vCPUs (Intel Xeon).", "r²SCAN+SOC single point with band energies (9 atoms, 80 k-points, with a search for the band edges over many further k-points): 17 s on 16 vCPUs (Intel Xeon).", "Together these used 13 vCPU-minutes."]}}